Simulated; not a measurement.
{"formula": "Mg2GeO4", "space_group": "Pnma", "property": "point defect", "of": {"defect": "N on O's site", "site": ["O", "4c", 0.4082, 0.25, 0.2883]}, "method": {"name": "r²SCAN supercell at one k-point, searched from several starting structures in PBEsol, corrected for its size, and set against HSE06's band edges", "program": "VASP 6.6.1, with our DFT code for the band edges and the permittivity, and pydefect 0.10.1 for the correction", "known_error": "Twenty-four acceptors' levels were 0.26 eV from measured ones on average, and mostly too deep; formation energies were 0.5 eV off for Schottky and Frenkel pairs, nearly all in halides, and a like calculation of neutral oxygen vacancies was 0.8 eV off."}, "notes": ["Charges from +1 to −1 were calculated, in a supercell of 112 atoms whose images lie 11.5 Å apart. There, at one mean-value k-point, away from Γ, VASP relaxed nine defect structures with PBEsol, and then, with r²SCAN, the best at each charge that the defect held. A relaxation stops, often at its first step in the second functional, once it is predicted to gain under 4 meV more in the first or 8 meV in the second, and that gain is counted. One that runs out of steps may have up to 50 meV left. The size correction (after Kumagai and Oba) uses a static permittivity of 7.4 to 7.7 by axis. Of three sites it is on the one that is lowest at a charge of −1, by 0.28 and 0.31 eV in PBEsol. Its other charges were started only there, and on another site its levels may differ.", "N₂ and O₂ are taken as no richer than at 1000 K and 1 bar, and all else is at 0 K.", "Each charge's spin was chosen in PBEsol, at a k-point that splits degenerate levels, so a higher one may be the true one. Only the nearest neighbours are listed, so longer bonds may be left out. HSE06 often makes so wide a gap too narrow, by a few tenths of an eV or, in the widest, by over 2 eV, so levels may lie further from one edge or both than is given, and one just inside the true gap may be missed. The edges' error also passes into the formation energies of charged states, and of those with a shallow or localised carrier.", "The remaining notes are on the crystal's structure and ground state.", "A real form can lie above another if it is made at high pressure or temperature. DFT can also misrank two forms, as r²SCAN puts rutile above anatase, and hcp Co above bcc.", "The gap in r²SCAN is typically 20 to 30% too narrow, by our tests."], "structure": {"cell": {"a": 10.292, "b": 6.023, "c": 4.913}, "sites": [["Mg", "4a", 0, 0, 0], ["Mg", "4c", 0.2243, 0.25, 0.4928], ["Ge", "4c", 0.4053, 0.25, 0.9356], ["O", "4c", 0.06, 0.25, 0.7292], ["O", "4c", 0.4082, 0.25, 0.2883], ["O", "8d", 0.1647, 0.521, 0.2661]], "relaxed_in": "r²SCAN", "starting_structure": "a calculated one from the Materials Project"}, "values": {"host_band_gap_eV": 5.47, "stable_charges": [1, 0, -1], "transition_levels": [{"charges": "+1/0", "above_valence_band_eV": 1.1, "below_conduction_band_eV": 4.37}, {"charges": "0/-1", "above_valence_band_eV": 2.77, "below_conduction_band_eV": 2.7}], "formation_energy_with_fermi_level_at_valence_band_top_eV": {"+1": 2.34, "0": 3.44, "-1": 6.21}, "formation_energy_with_fermi_level_in_mid_gap_eV": 3.44, "growth_for_these_energies": {"favours_the_defect": "most", "chemical_potentials_from_elements_at_0_K_eV": {"N": -1.03, "O": -2.83}, "in_equilibrium_with": ["elemental Ge", "N₂ gas at 1000 K and 1 bar", "solid Mg₁₄Ge₅O₂₄ from the Materials Project"]}, "unpaired_electrons": {"+1": 2, "0": 1, "-1": 0}, "capture_of_a_carrier": {"charge_before": -1, "captures": "hole", "zero_phonon_line_eV": 2.77, "relaxation_energy_eV": 1.09, "mean_phonon_energy_meV": 65, "huang_rhys_factor": 16.7, "classical_barrier_to_nonradiative_capture_eV": 0.65, "emission_peak_if_radiative_eV": 1.68, "emission_width_at_300_K_eV": 0.68}}, "ground_state": {"method": "r²SCAN", "program": "our DFT code", "energy_above_hull_meV_per_atom": 18, "magnetic_order": "none"}, "notes_on_the_results": {"notes": ["Aligned by the mean electrostatic potential, HSE06's valence-band top lies 0.85 eV below r²SCAN's, and its conduction-band bottom 0.27 eV above r²SCAN's, whose gap is 4.35 eV with the supercell's settings. Unless it is said below, a deep level stays put while those edges move, so its depth changes by that edge's shift.", "At a charge of −1, it has 1 Ge at 1.72 Å and 3 Mg at 2.01 to 2.06 Å, where O had 1 Ge at 1.73 Å and 3 Mg at 2.06 to 2.14 Å. At a charge of 0, with one unpaired electron and 74% of the atoms' spin on one N, it has 1 Ge at 1.78 Å and 3 Mg at 2.10 to 2.13 Å, where O had 1 Ge at 1.73 Å and 3 Mg at 2.06 to 2.14 Å. At a charge of +1, with two unpaired electrons and 67% of the atoms' spin on one N, it has 1 Ge at 1.84 Å and 3 Mg at 2.20 to 2.29 Å, where O had 1 Ge at 1.73 Å and 3 Mg at 2.06 to 2.14 Å.", "At a charge of −1 the defect can capture a hole from the valence-band top, which frees 2.77 eV. The atoms then move, by 1.6 amu^½ Å in mass-weighted distance, and give 1.09 eV to phonons, so the emission peaks at 1.68 eV. Of that relaxation, 0.37 eV is the correction for the cell's size, mostly for the ions' polarisation beyond it. The motion and its forces are only those within the cell. By the forces that set off that motion, the phonons' mean energy is 65 meV, and so the Huang–Rhys factor is 17. That makes the band 0.63 eV wide at half its height in the cold, and 0.68 eV at 300 K. The two states' parabolas cross 0.65 eV up, which is the classical barrier to capture without light. Any error in HSE06's gap passes into these energies. Stiff modes rule the phonons' mean energy, so the Huang–Rhys factor is a lower bound. The hole is taken from its band's edge, though by this method it first traps itself in this crystal, by 0.74 eV, which would lower the zero-phonon line by as much. In our tests in GaN, this method's emission peaks were 0.15 to 0.9 eV too low.", "The remaining notes are on the crystal's structure and ground state.", "The crystal lies 18 meV per atom above another structure of this formula, a measured one (COD 9010486) in space group Fd-3m."]}, "run_times": {"this_property": ["Our DFT code, r²SCAN single point (28 atoms, 36 k-points): 12 s on 4 vCPUs (AMD EPYC).", "Our DFT code, HSE06 single point (28 atoms, 16 k-points): 42 s on 16 vCPUs (AMD EPYC).", "Our DFT code, r²SCAN single point with band energies (28 atoms, 64 k-points, bands at 4 k-points): 22 s on 4 vCPUs (AMD EPYC).", "Our DFT code, r²SCAN DFPT Γ-point phonons, permittivity and Born charges with their ground state (28 atoms, 36 k-points, further k-points of its own for the field's response): 74 s on 16 vCPUs (AMD EPYC).", "pydefect, finite-size charge corrections, 10 runs: 2 to 3 s each on 4 vCPUs, summing to 21 s.", "Its runs, timed or not, include those on the perfect crystal, and any on an element, but not those behind its hull of competing phases."]}}